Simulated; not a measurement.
{"formula": "Eu2FeSbO7", "space_group": "Imma", "property": "magnetic ground state among collinear orders", "method": {"name": "r²SCAN+U (U = 2.5 eV on Fe)", "program": "dft", "known_error": "On oxides and halides with a U in our tests, it told rightly whether a magnet has a net moment or is an antiferromagnet in 158 of 184, missed measured ordered moments by 0.3 μB on average, and gave an order to 10 of 11 that really have none. Its competing phases and elements may have used any of our builds. Put on one zero, their energies agreed within 0.13 meV per atom in nine of ten, but about one magnetic run in fifty ended in another state."}, "notes": ["The moments are spins alone, and a site's is that within a sphere whose radius is about 0.4 of its atom's shortest bond.", "A label such as Eu1 counts that element's sites, in the structure's order.", "The values with spin–orbit coupling rest on a further run, with no atom moved and the spins started along c. All the others leave it out.", "r²SCAN puts Eu's filled 4f levels too high, which narrows the gap of a compound of divalent Eu or closes it, and its volume can be 5% too small. It also binds trivalent Eu too weakly, by about 0.6 eV for each Eu atom beyond its usual error, in our test against measurement.", "Beside the open 4f shell of trivalent Ce, Eu or Yb, the gap in r²SCAN+U usually opens at the 4f levels, and was 4 to 8 times too narrow in our tests on five oxides."], "caution": "Some of these results are doubtful; see the notes after them.", "structure": {"cell": {"a": 7.268, "b": 7.387, "c": 10.327}, "sites": [["Eu", "4a", 0, 0, 0], ["Eu", "4c", 0.25, 0.25, 0.25], ["Fe", "4d", 0.25, 0.25, 0.75], ["Sb", "4b", 0, 0, 0.5], ["O", "4e", 0, 0.25, 0.1271], ["O", "4e", 0, 0.25, 0.4242], ["O", "4e", 0, 0.25, 0.8349], ["O", "16j", 0.2007, 0.0395, 0.6252]], "relaxed_in": "r²SCAN+U (U = 2.5 eV on Fe)", "starting_structure": "a calculated one from the Materials Project"}, "values": {"magnetic_order": "ferrimagnetic", "kind_of_order_is_decided_in_this_method": true, "net_moment_μB_per_formula_unit": 12.0, "magnetisation_T": 1.01, "site_moments_μB": {"Eu1": 5.99, "Eu2": 5.95, "Fe": [3.99, -4.03], "O1": -0.12, "O3": -0.09, "O4": [0.03, -0.1]}, "with_spin_orbit": {"sizes_of_spin_moments_μB": {"Eu": 5.94, "Fe": 4.01}, "net_spin_moment_μB_per_formula_unit": 11.95}, "without_it_on_the_same_k_points": {"sizes_of_spin_moments_μB": {"Eu": 5.97, "Fe": 4.01}, "net_spin_moment_μB_per_formula_unit": 12.0}, "list_of_orders": [{"order": "the ground state's order (spins opposed in all of the Fe–Fe pairs at 3.63 Å, all at 6.35 Å, none of the Eu2–Eu2 pairs at 3.63 Å, none of the Eu1–Eu2 pairs at 3.66 Å and none of the Eu1–Eu1 pairs at 3.69 Å)", "energy_meV_per_magnetic_atom": -7.5}, {"order": "spins opposed in all of the Fe–Fe pairs at 3.63 Å, all at 6.35 Å, all of the Eu2–Eu2 pairs at 3.63 Å, half of the Eu1–Eu2 pairs at 3.66 Å and none of the Eu1–Eu1 pairs at 3.69 Å", "energy_meV_per_magnetic_atom": -4.0}, {"order": "spins opposed in all of the Fe–Fe pairs at 3.63 Å, none at 6.35 Å, all of the Eu2–Eu2 pairs at 3.63 Å, half of the Eu1–Eu2 pairs at 3.66 Å and none of the Eu1–Eu1 pairs at 3.69 Å", "energy_meV_per_magnetic_atom": -3.5}, {"order": "parallel spins", "energy_meV_per_magnetic_atom": 0}, {"order": "Eu opposed to Fe", "energy_meV_per_magnetic_atom": 14.1}]}, "ground_state": {"method": "r²SCAN+U", "program": "dft", "energy_above_hull_meV_per_atom": 0}, "notes_on_the_results": {"notes": ["By their coarse meshes of k-points, the list's energies can be several meV off.", "Its Eu has a moment of about 6 μB, which marks it as trivalent, or nearly so. The real trivalent ion has no moment in its ground state, since its orbital moment, which is left out here, cancels its spin. r²SCAN+U also puts its one empty majority-spin 4f level at or just above the Fermi level, which closes any real gap or makes it far too narrow.", "Fe spins are opposed in all of the Fe–Fe pairs at 3.63 Å.", "This is the lowest state found from 30 collinear starts. The list's distances and energies, per Eu or Fe atom, are from rougher runs with fewer k-points, on the structure relaxed from parallel spins. With the two compared states relaxed and with the full k-points, this state lies 9.6 meV per Eu or Fe atom below parallel spins. The list leaves out further states, from −2.6 up.", "In its magnetic order, a distortion shifts atoms by up to 0.01 Å, which is averaged out in the structure that is given.", "The electrons with a U may settle in several states, and this is the lowest that a search found in this cell."]}}